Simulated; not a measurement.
{"formula": "Ca2AlGe2", "space_group": "C2/m", "property": "relaxed structure and formation energy", "method": {"name": "r²SCAN", "program": "dft", "known_error": "On alloys and other crystals with few anions or none in our tests, it missed measured formation enthalpies by 0.05 eV per atom and volumes by 1.5% on average. Its competing phases and elements may have used any of our builds. Put on one zero, their energies agreed within 0.13 meV per atom in nine of ten, but about one magnetic run in fifty ended in another state."}, "notes": ["A learned potential took the relaxation's first steps, and DFT finished it. No distortion of lower symmetry was looked for, except any that an order of spins or orbitals brings, so the crystal may be unstable against one.", "The hull is built from a list of measured and predicted phases of these elements, in the same method. Most of those were relaxed by a learned potential and then loosely by DFT, which in a few left the potential's cell as it was.", "The states at the Fermi level are averaged over about 0.1 eV.", "A label such as Ca1 counts that element's sites, in the structure's order.", "The formation energy is relative to fcc Ca, fcc Al and diamond Ge.", "Our list of phases has no other structure of this formula, so none was compared."], "structure": {"cell": {"a": 11.461, "b": 4.379, "c": 10.351, "beta": 117.52}, "sites": [["Ca", "4i", 0.0073, 0, 0.1724], ["Ca", "4i", 0.1754, 0, 0.6007], ["Al", "4i", 0.2994, 0, 0.1431], ["Ge", "4i", 0.3362, 0, 0.9173], ["Ge", "4i", 0.4745, 0, 0.6123]], "relaxed_in": "r²SCAN", "before_relaxation": {"source": "a calculated one from the Alexandria database", "space_group": "C2/m", "cell": {"a": 11.496, "b": 4.383, "c": 10.431, "beta": 117.34}, "sites": [["Ca", "4i", 0.0083, 0, 0.1741], ["Ca", "4i", 0.1784, 0, 0.6029], ["Al", "4i", 0.2979, 0, 0.143], ["Ge", "4i", 0.342, 0, 0.9199], ["Ge", "4i", 0.4743, 0, 0.6117]]}}, "values": {"formation_energy_eV_per_atom": -0.604, "energy_above_hull_meV_per_atom": 50, "cohesive_energy_eV_per_atom": 3.71, "band_gap_eV": 0.0, "states_at_fermi_level_per_eV_per_atom": 0.15, "unenhanced_sommerfeld_coefficient_mJ_per_K2_per_mol_of_atoms": 0.35, "density_g_per_cm3": 3.64, "volume_Å3_per_atom": 23.04, "magnetic_order": "none", "dimensions_of_bonding": 3, "is_polar": false, "nearest_neighbours_Å": {"Al–Ge": 2.56, "Ge–Ge": 2.65, "Ca–Ge": 2.92}, "neighbours": {"Ca1": "7 Ge at 3.06 to 3.60 Å, 4 Al (2 at 3.15, 1 at 3.50 and 1 at 3.52 Å) and 5 Ca at 3.50 to 3.95 Å", "Ca2": "6 Ge at 2.92 to 3.37 Å, 2 Al at 3.35 Å and 7 Ca at 3.57 to 3.95 Å", "Al": "4 Ge (1 at 2.56, 2 at 2.59 and 1 at 2.66 Å), 6 Ca at 3.15 to 3.52 Å and 2 Al at 3.43 Å", "Ge1": "3 Al (1 at 2.56 and 2 at 2.59 Å) and 5 Ca (1 at 2.92, 2 at 3.23 and 2 at 3.29 Å) [1 more Ca at 3.60 Å]", "Ge2": "1 Ge at 2.65 Å, 1 Al at 2.66 Å (Ge–Ge–Al 109°) and 7 Ca at 3.02 to 3.37 Å"}, "lowest_mixture_of_other_formulas": [{"formula": "Ca3Al2Ge3", "space_group": "Pnma", "share_of_atoms": 0.8, "formation_energy_eV_per_atom": -0.628, "structure_is_from": "the Materials Project"}, {"formula": "CaGe", "space_group": "Cmcm", "share_of_atoms": 0.2, "formation_energy_eV_per_atom": -0.757, "structure_is_from": "the Materials Project"}], "energy_above_that_mixture_meV_per_atom": 50}, "notes_on_the_results": {"notes": ["The relaxed crystal is itself among the listed phases, one from Alexandria.", "No moments survive from a start with parallel spins.", "It has no gap, as the valence and conduction bands overlap, by at least 0.29 eV."]}, "run_times": {"relaxation_and_ground_state": ["The learned potential PET-MAD, first guess at the structure, which DFT may not use (10 atoms): 10 s on 4 vCPUs (Intel Xeon).", "r²SCAN single point, 2 runs (10 atoms): 11 s (144 k-points, light settings) and 20 s (48 k-points, spin-polarised) on 4 vCPUs (AMD EPYC).", "r²SCAN single point, 2 runs (10 atoms): 7 s (144 k-points, spin-polarised, light settings) and 11 s (432 k-points) on 16 vCPUs (AMD EPYC).", "r²SCAN relaxation (10 atoms, 200 k-points, 6 steps): 17 s on 16 vCPUs (AMD EPYC).", "r²SCAN single point with band energies, 3 runs (10 atoms, 240 k-points): from 7 s (bands at 30 k-points) to 18 s (bands at 283 k-points) on 16 vCPUs (AMD EPYC), summing to 34 s.", "Together these used 21 vCPU-minutes."]}}